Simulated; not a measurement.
{"formula": "FePt3Cu", "space_group": "C2/c", "property": "electric field gradients and quadrupole couplings", "method": {"name": "r²SCAN", "program": "dft", "known_error": "These runs use the DFT code's usual PAW data, as the ground state did."}, "notes": ["The gradients are for atoms at rest. Vzz is the tensor's principal value of largest size. A coupling is the size of eQVzz/h, for the isotope's tabulated quadrupole moment Q (Stone, IAEA, INDC(NDS)-0833, 2021). A site's number counts its element's sites in the structure's order.", "Spin–orbit coupling is left out, which can move the gradients at and beside Pt. In our tests it moved some heavy elements' by next to nothing, and Bi's in Bi₂Se₃ by over half.", "The gradients are those of the magnetic state, whose order, uneven filling of the orbitals or slight distortion can give a site a gradient or an asymmetry that the structure's symmetry forbids. Where it makes a site's atoms differ, the largest is given. An NQR line leaves out the hyperfine field of that order, which would split it.", "The remaining notes are on the crystal's structure and ground state.", "r²SCAN puts the magnetic metals Cr, Fe and Co too low in energy beside many of their compounds, so one that has been made can seem unstable, most of all where that element is among its competing phases.", "r²SCAN can give a metal moments that are too large, or that the real one lacks, and can choose the wrong order."], "caution": "Some of these results are doubtful; see the notes after them.", "structure": {"cell": {"a": 4.574, "b": 14.027, "c": 4.569, "beta": 105.81}, "sites": [["Fe", "4e", 0, 0.1504, 0.25], ["Pt", "4e", 0, 0.5562, 0.25], ["Pt", "4e", 0, 0.7491, 0.25], ["Pt", "4e", 0, 0.9426, 0.25], ["Cu", "4e", 0, 0.3491, 0.25]], "relaxed_in": "r²SCAN", "starting_structure": "a calculated one from the Alexandria database"}, "values": {"sites": {"Fe": {"Vzz_1e21_V_per_m2": -2.53, "asymmetry": 0.29}, "Pt1": {"Vzz_1e21_V_per_m2": -3.57, "asymmetry": 0.17, "Vzz_axis": "towards a neighbouring Pt"}, "Pt2": {"Vzz_1e21_V_per_m2": 10.0, "asymmetry": 0.24, "Vzz_axis": "at 47° to its shortest bond (to Cu)"}, "Pt3": {"Vzz_1e21_V_per_m2": -3.4, "asymmetry": 0.66, "Vzz_axis": "towards a neighbouring Pt"}, "Cu": {"Vzz_1e21_V_per_m2": -2.03, "asymmetry": 0.18, "isotope": "63Cu", "quadrupole_coupling_size_MHz": 10.8, "highest_NQR_line_MHz": 5.42}}}, "ground_state": {"method": "r²SCAN", "program": "dft", "energy_above_hull_meV_per_atom": 52, "magnetic_order": "ferromagnetic"}, "notes_on_the_results": {"notes": ["By Löwdin's projections in the DFT code, Pt1's d orbitals hold 9.05 electrons, and dxy + dx²−y² − (dxz + dyz)/2 − dz² is +0.04, with z along the axis of Vzz; Pt2's d orbitals hold 9.09 electrons, and dxy + dx²−y² − (dxz + dyz)/2 − dz² is −0.09, with z along the axis of Vzz; Pt3's d orbitals hold 9.08 electrons, and dxy + dx²−y² − (dxz + dyz)/2 − dz² is +0.04, with z along the axis of Vzz. These counts move charge from anions to cations, so they compare only between sites with like neighbours, and to about 0.03 electron. A positive imbalance makes Vzz more positive, but uneven p orbitals, which aren't counted, often outweigh it.", "The gradient at Pt1, Pt2 and Pt3 is what is left of large parts that cancel.", "At Fe and Cu, a coarser mesh of k-points may change the gradient by up to a quarter, or by 0.04 × 10²¹ V/m² where it is small.", "We haven't compared a gradient at Pt1, Pt2 and Pt3 with measurement, so the known error doesn't cover it."]}, "run_times": {"this_property": ["r²SCAN single point with electric field gradients (10 atoms, 2,700 k-points, spin-polarised): 4.2 min on 16 vCPUs (Intel Xeon).", "r²SCAN single point with electric field gradients on a coarser k-mesh as a check (10 atoms, 1,600 k-points, spin-polarised): 3.0 min on 16 vCPUs (Intel Xeon).", "r²SCAN single point (10 atoms, 756 k-points, spin-polarised): 36 s on 16 vCPUs (AMD EPYC).", "Together these used 2.1 vCPU-hours."]}}